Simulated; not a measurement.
{"formula": "ScTe", "space_group": "P6_3/mmc", "property": "lattice thermal conductivity", "of": {"temperature_K": 600}, "method": {"name": "the phonons' Boltzmann equation with three-phonon, four-phonon and isotope scattering but none by electrons, and wave-like tunnelling between branches, on forces from r²SCAN+rVV10", "program": "The DFT code, phono3py 4.13 and FourPhonon 1.3, with our own scripts for the force constants", "known_error": "In our test on six metals, against the lattice's part in published calculations that have the electrons' scattering, three came within 15% and three were about 2 to 4 times too high, and four carbides and nitrides that we checked for their high values were 4 to 9 times too high."}, "notes": ["The conductivity is a mean over directions, for the perfect lattice as it is at 0 K, whether or not that survives to this temperature.", "The force constants were fitted to the forces in 84 randomly displaced supercells, without the long-range forces of Born charges, which need a gap.", "The strongest bonds set the cubic forces' share, which says little of a loosely held atom.", "The carriers' medians are weighted by the heat that each mode carries, and that of the free path needn't be the product of the other two. These medians follow whichever modes still carry the heat, so more scattering can raise them.", "Branches are counted from the lowest at each wavevector.", "The phonons' mesh has 3,971 wavevectors, and a listed mode's share of the heat is that of all its equivalent wavevectors together. The modes nearest Γ also stand for the longer waves that the mesh misses, so their shares, and those of the lowest frequencies, depend on the mesh. The four-phonon rates are sampled at random, so the lifetime and share of a mode that is scattered mostly that way can be far off.", "Tunnelling between branches is in the conductivity, and is left out of the shares of the heat and of the medians. Tunnelling isn't calculated again for any figure in grains, with one isotope or without four-phonon scattering.", "The grains' walls are taken to scatter every phonon.", "The heat capacity and the diffusivity too are the vibrations' alone.", "The supercells' electrons are smeared by 0.2 eV, which weakens any anomaly that comes from the Fermi surface.", "Wavevectors q are in the reciprocal axes of the conventional cell.", "The values leave out spin–orbit coupling."], "caution": "Some of these results are doubtful; see the notes after them.", "structure": {"cell": {"a": 4.116, "c": 6.901}, "sites": [["Sc", "2a", 0, 0, 0], ["Te", "2c", "1/3", "2/3", 0.25]], "relaxed_in": "r²SCAN+rVV10", "starting_structure": "a calculated one from the Materials Project"}, "values": {"conductivity_W_per_m_K": 5.0, "conductivity_by_axis_W_per_m_K": {"a": 3.9, "b": 3.9, "c": 7.2}, "isotopically_pure_conductivity_W_per_m_K": 5.0, "conductivity_in_100_nm_grains_W_per_m_K": 3.9, "lattice_thermal_diffusivity_mm2_per_s": 3.1, "isochoric_heat_capacity_MJ_per_m3_K": 1.62, "heat_carriers": {"median_free_path_nm": 19, "median_speed_km_per_s": 2.5, "median_lifetime_ps": 7.2, "percent_of_heat_capacity_that_carries_half_the_heat": 4.3}, "frequency_below_which_heat_is_carried_cm-1": {"50%": 63, "90%": 111}, "percent_of_heat_by_frequency_cm-1": {"0 to 20": 3, "20 to 40": 17, "40 to 60": 24, "60 to 80": 26, "80 to 100": 15, "100 to 120": 9, "120 to 140": 3, "over 140": 3}, "percent_of_heat_by_branch": {"1": 28, "2": 23, "3": 30, "4": 8, "5": 5, "6": 3, "7 to 12": 3}, "modes_that_carry_the_most_heat": [{"branch": 3, "at": "q = (1/19, 0, 0)", "equivalent_wavevectors": 6, "frequency_cm-1": 20, "speed_km_per_s": 4.1, "lifetime_ps": 99, "percent_of_heat": 3.9}, {"branch": 3, "at": "q = (0, 0, 1/11)", "equivalent_wavevectors": 2, "frequency_cm-1": 20, "speed_km_per_s": 4.5, "lifetime_ps": 120, "percent_of_heat": 1.8}, {"branch": 3, "at": "q = (1/19, 1/19, 0)", "equivalent_wavevectors": 6, "frequency_cm-1": 35, "speed_km_per_s": 3.9, "lifetime_ps": 42, "percent_of_heat": 1.1}, {"branch": 1, "at": "q = (1/19, 0, 1/11)", "equivalent_wavevectors": 12, "frequency_cm-1": 13, "speed_km_per_s": 1.9, "lifetime_ps": 73, "percent_of_heat": 1.1}, {"branch": 3, "at": "q = (1/19, 0, 1/11)", "equivalent_wavevectors": 12, "frequency_cm-1": 34, "speed_km_per_s": 5.0, "lifetime_ps": 10, "percent_of_heat": 1.0}, {"branch": 1, "at": "q = (1/19, 0, 0)", "equivalent_wavevectors": 6, "frequency_cm-1": 12, "speed_km_per_s": 2.3, "lifetime_ps": 73, "percent_of_heat": 0.9}, {"branch": 3, "at": "q = (2/19, 1/19, 1/11)", "equivalent_wavevectors": 24, "frequency_cm-1": 62, "speed_km_per_s": 4.5, "lifetime_ps": 7.9, "percent_of_heat": 0.9}, {"branch": 3, "at": "q = (2/19, 1/19, 0)", "equivalent_wavevectors": 12, "frequency_cm-1": 52, "speed_km_per_s": 3.7, "lifetime_ps": 20, "percent_of_heat": 0.8}], "heat_capacity_weighted_anharmonic_linewidth_percent_of_frequency": 2.6, "that_linewidth_without_four_phonon_scattering_percent": 1.6, "cubic_forces_at_classical_thermal_displacements_percent_of_harmonic": 27, "four_phonon_percent_of_heat_carrying_phonons_scattering": 16, "tunnelling_percent_of_conductivity": 2}, "ground_state": {"method": "r²SCAN+rVV10", "program": "dft", "energy_above_hull_meV_per_atom": 0, "magnetic_order": "none"}, "notes_on_the_results": {"notes": ["Its phonons live so long that scattering by electrons, which is left out, may well dominate. So the conductivity may be several times too high, and fall too fast with temperature.", "In r²SCAN+rVV10 the crystal has no gap, or one of under 0.1 eV. Heat that electrons carry, which is most of a good metal's, is left out, and so is their scattering of phonons. In our test, InAs, InSb and black phosphorus, whose calculated gaps are under 0.1 eV, came within 13% of their measured conductivities. Cu, TiC and θ-TaN came within 15% of the lattice's part in published calculations that have that scattering, but W was 4 times as high. Al was about 2 to 3.5 times as high as published even without it.", "The conductivity would be 23% higher without four-phonon scattering, and 1% higher in the relaxation-time approximation.", "Our own correction for the longest sound waves, which phono3py's mesh samples poorly, gives 4% of the conductivity.", "A separate calculation of its harmonic spectrum, by frozen waves, found no imaginary mode at its own wavevectors.", "The remaining notes are on the crystal's structure and ground state.", "Another structure of this formula, a measured one (COD 2018282) in space group P6_3/mmc too but with its atoms arranged differently, lies 17 meV per atom above the crystal."]}, "run_times": {"this_property": ["Drawing of randomly displaced supercells: 1 s on 4 vCPUs (AMD EPYC).", "r²SCAN+rVV10 single point, 84 runs: from 12 s (16 atoms, 36 k-points) to 2.2 min (32 atoms, 60 k-points) on 16 vCPUs, summing to 56 min.", "r²SCAN+rVV10 single point, 4 runs (16 atoms, 3×3×3 k-mesh): 39 to 42 s each on 4 vCPUs (AMD EPYC), summing to 2.7 min.", "phono3py and FourPhonon, phonon Boltzmann transport with three-phonon scattering and randomly sampled four-phonon processes, after a fit of force constants to given forces (4 atoms, 3,971 three-phonon q-points): 3.3 min on 16 vCPUs (AMD EPYC).", "Together these used 16 vCPU-hours."]}}